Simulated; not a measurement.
{"formula": "Ni2RhS4", "space_group": "Imma", "property": "surface energy and work function", "of": {"face": "(0 1 1)", "termination": "half a plane of Ni2Rh, with 4 S at 1.31 Å beneath it as cut"}, "method": {"name": "r²SCAN on a slab", "program": "dft", "known_error": "In our r²SCAN tests on four faces of Fe and Ni, work functions were 0.25 to 1.0 eV too low, and Fe's mean surface energy matched measurement; other magnets' are untested."}, "notes": ["The slab was started in the crystal's magnetic order, and no other was tried at the face.", "The surface stress is rough: in our test on one face of a metal, it went from 0.8 to 1.9 N/m with the mesh and the thickness.", "The moments are sizes, for each element's outermost atoms, however deep those lie. Each is within a sphere whose radius is about 0.4 of its atom's shortest bond, so a change in that bond at the face changes the value by that alone.", "The cut leaves half of one plane on each side, and a face that ends in a whole plane can have very different values.", "The cut breaks 15.3 Ni–S (2.28 to 2.31 Å) and 7.6 Rh–S (2.34 to 2.36 Å) bonds per nm², for the two new faces together.", "The slab is bare and stoichiometric. A learned potential (PET-OMat) chose its cut and starting positions, from which r²SCAN relaxed it. A reconstruction may have been missed, and no other thickness was tried.", "The remaining notes are on the crystal's structure and ground state.", "Without a U, r²SCAN can turn an insulating sulfide or selenide with moments into a metal, as r²SCAN did GaV₄S₈ in our tests, though most such metals had no gap in HSE06 either."], "caution": "Some of these results are doubtful; see the notes after them.", "structure": {"cell": {"a": 6.721, "b": 6.784, "c": 9.537}, "sites": [["Ni", "4c", 0.25, 0.25, 0.25], ["Ni", "4e", 0, 0.25, 0.6252], ["Rh", "4a", 0, 0, 0], ["S", "8h", 0, 0.0159, 0.2471], ["S", "8i", 0.2404, 0.25, 0.0108]], "relaxed_in": "r²SCAN", "starting_structure": "a calculated one from the Materials Project", "slab": {"atoms": 56, "thickness_A": 11.1, "surface_cell": {"a": 6.72, "b": 11.7, "gamma": 90.0}}}, "values": {"surface_energy_J_per_m2": 1.05, "work_function_eV": 5.65, "tensile_surface_stress_averaged_over_directions_N_per_m": -0.2, "outer_atoms_move_out_from_slab_middle_A": {"Rh": -1.53, "Ni": {"least": -1.85, "greatest": -1.71}}, "moment_within_spheres_of_topmost_atoms_μB": {"Ni": 0.09}, "their_moment_within_spheres_in_the_crystal_μB": {"Ni": 0.35}}, "ground_state": {"method": "r²SCAN", "program": "dft", "energy_above_hull_meV_per_atom": 0, "magnetic_order": "ferrimagnetic", "kind_of_order_is_decided_in_this_method": false}, "notes_on_the_results": {"notes": ["Relaxing forms new S–S bonds of 2.15 Å.", "It moves Ni atoms by up to 2.0 Å, so the values are of a face that has rearranged, and may no longer end as it was cut.", "Another cut of this face gives 1.06 J/m², as the mean of its two sides.", "The remaining notes are on the crystal's structure and ground state.", "DFT often gives a metal weak moments that the real one lacks, so this one's may not be real."]}, "run_times": {"this_property": ["The learned potential PET-OMat, first guess at the structure, which DFT may not use (14 atoms): 7 s on 4 vCPUs (AMD EPYC).", "The learned potential PET-OMat, screening and relaxations of candidate slabs, 3 runs (at most 96 atoms): from 78 s (1 face) to 8.6 min (12 faces) on 16 vCPUs (AMD EPYC), summing to 13 min.", "r²SCAN relaxation in a fixed cell, 5 runs (spin-polarised, cell with vacuum): from 2.2 min (84 atoms, 16 k-points, 5 steps) to 19 min (56 atoms, 24 k-points, 13 steps) on 16 vCPUs, summing to 40 min.", "r²SCAN single point, 10 runs (spin-polarised): from 78 s (14 atoms, 972 k-points) to 6.4 min (84 atoms, 36 k-points, cell with vacuum) on 16 vCPUs, summing to 39 min.", "Together these used 25 vCPU-hours.", "These runs were for 5 cuts of its faces together."]}}